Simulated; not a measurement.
{"formula": "Cs2TeI6", "space_group": "Fm-3m", "property": "point defect", "of": {"defect": "Tb on Te's site"}, "method": {"name": "r²SCAN+rVV10 supercell at one k-point, searched from several starting structures in PBEsol, corrected for its size, and set against HSE06's band edges, with the 4f electrons of Tb held in the core, as many as Tb³⁺ has", "program": "VASP 6.6.1, with our DFT code for the band edges and the permittivity, and pydefect 0.10.1 for the correction", "known_error": "This sort of defect wasn't checked systematically, but donors' levels deeper than 0.1 eV were 0.4 eV from measured ones on average, and anion vacancies' 0.6 eV; any level at which the 4f shell of Tb gains or loses an electron is missing, and so is any charge that needs one, and localised holes were up to 0.8 eV too deep; formation energies were 0.5 eV off for Schottky and Frenkel pairs, nearly all in halides, and a like calculation of neutral oxygen vacancies was 0.8 eV off."}, "notes": ["Charges from +1 to −1 were calculated, in a supercell of 54 atoms whose images lie 14.3 Å apart. There, at one mean-value k-point, away from Γ, VASP relaxed nine defect structures with PBEsol, and then, with r²SCAN+rVV10, the best at each charge that the defect held. A relaxation stops, often at its first step in the second functional, once it is predicted to gain under 4 meV more in the first or 8 meV in the second, and that gain is counted. One that runs out of steps may have up to 50 meV left. The size correction (after Kumagai and Oba) uses a static permittivity of 9.0.", "The 4f electrons of Tb are held in the core, so any band edge, level or trapping that they would bring is left out.", "Only the nearest neighbours are listed, so longer bonds may be left out.", "The remaining notes are on the crystal's structure and ground state.", "The gap of a halide in r²SCAN+rVV10 is typically 25 to 35% too narrow, by our tests.", "With spin–orbit coupling a gap in r²SCAN+rVV10 is usually too narrow, so it needn't be nearer the real one than the gap without."], "caution": "Some of these results are doubtful; see the notes after them.", "structure": {"cell": {"a": 11.683}, "sites": [["Cs", "8c", 0.25, 0.25, 0.25], ["Te", "4a", 0, 0, 0], ["I", "24e", 0.252, 0, 0]], "relaxed_in": "r²SCAN+rVV10", "starting_structure": "a calculated one from the Materials Project"}, "values": {"host_band_gap_eV": 1.77, "stable_charges": [0, -1], "further_charges_may_be_stable": true, "transition_levels": [{"charges": "0/-1", "above_valence_band_eV": 0.74, "below_conduction_band_eV": 1.03, "kind": "hole localised at the defect"}], "formation_energy_with_fermi_level_at_valence_band_top_eV": {"+1": 1.35, "0": 0.74, "-1": 1.48}, "formation_energy_with_fermi_level_in_mid_gap_eV": 0.59, "growth_for_these_energies": {"chemical_potentials_from_elements_at_0_K_eV": {"Tb": -5.89, "Te": 0.0}, "in_equilibrium_with": ["elemental Te", "solid CsI from the Materials Project", "solid Cs₃TbI₆ (structure by analogy)"]}, "unpaired_electrons_outside_4f_shells": {"0": 1, "-1": 0}, "capture_of_a_carrier": {"charge_before": 0, "captures": "electron", "zero_phonon_line_eV": 1.03, "relaxation_energy_eV": 0.79, "mean_phonon_energy_meV": 11, "huang_rhys_factor": 73.6, "classical_barrier_to_nonradiative_capture_eV": 0.02, "emission_peak_if_radiative_eV": null, "emission_width_at_300_K_eV": null}}, "ground_state": {"method": "r²SCAN+rVV10", "program": "our DFT code", "energy_above_hull_meV_per_atom": 0, "magnetic_order": "none"}, "notes_on_the_results": {"notes": ["Aligned by the mean electrostatic potential, HSE06's valence-band top lies 0.19 eV below r²SCAN+rVV10's, and its conduction-band bottom 0.13 eV above r²SCAN+rVV10's, whose gap is 1.46 eV with the supercell's settings. These values leave out spin–orbit coupling, which narrows the ground state's gap by 0.23 eV. Unless it is said below, a deep level stays put while those edges move, so its depth changes by that edge's shift.", "At the level (0/−1) the hole is localised on a pair of I that were 4.26 Å apart. Its energy is taken from the orbital that it empties, in the distorted cell with that orbital filled, since r²SCAN would spread it out, and moves with the valence-band top from r²SCAN to HSE06. It isn't known whether the defect can turn positive, since no starting structure put a second hole into the first one's distortion.", "At a charge of −1, it has 6 I at 3.02 Å, where Te had 6 I at 2.94 Å. At a charge of 0 the defect has the localised hole. It is shared by two I, which close from 4.26 to 3.44 Å and hold 44% of its orbital each.", "At a charge of +1 it or the atoms near it can rearrange, but the best such structure that was found misses being stable by 0.61 eV where it comes nearest: it has 6 I at 2.87 to 3.24 Å, where Te had 6 I at 2.94 Å, and lies 0.4 Å off the site, and 2 I atoms have moved 0.8 to 0.9 Å off their sites, and two I have formed a bond of 2.80 Å.", "By these energies the crystal can't form from I₂ at 1000 K and 1 bar (−1.06 eV for I), so the growth that needs the least of that gas is taken, whether or not it is the best.", "At a charge of 0 the defect can capture an electron from the conduction-band bottom, which frees 1.03 eV. The atoms then move, by 10.1 amu^½ Å in mass-weighted distance, and give 0.79 eV to phonons, so the emission peaks at 0.24 eV. Of that relaxation, 0.12 eV is the correction for the cell's size, mostly for the ions' polarisation beyond it. The motion and its forces are only those within the cell. By the forces that set off that motion, the phonons' mean energy is 11 meV, and so the Huang–Rhys factor is 74. That makes the band 0.22 eV wide at half its height in the cold, and 0.48 eV at 300 K. The two states' parabolas cross 0.02 eV up, which is the classical barrier to capture without light. Any error in HSE06's gap passes into these energies. Stiff modes rule the phonons' mean energy, so the Huang–Rhys factor is a lower bound. This isn't the light of a transition within Tb's own d or f shells, which wasn't calculated. By these energies so much of what the capture frees goes to phonons that it would hardly give light, so its peak and width are only for information. In our tests in GaN, this method's emission peaks were 0.15 to 0.9 eV too low.", "With the Fermi level less than 0.29 eV below the conduction-band bottom its energy is below zero, so it would form until it had pushed the Fermi level back."]}, "run_times": {"this_property": ["Our DFT code, r²SCAN single point, 2 runs (9 atoms): 7 s (3×3×3 k-mesh) and 9 s (5×5×5 k-mesh) on 4 vCPUs (Intel Xeon).", "Our DFT code, r²SCAN single point with band energies, 3 runs (9 atoms, 3×3×3 k-mesh): from 9 s (bands at 15 k-points) to 11 s (bands at 22 k-points) on 4 vCPUs (Intel Xeon), summing to 30 s.", "Our DFT code, HSE06 single point (9 atoms, 4×4×4 k-mesh): 51 s on 16 vCPUs (Intel Xeon).", "Our DFT code, r²SCAN single point with band energies (9 atoms, 4×4×4 k-mesh, bands at 4 k-points): 11 s on 4 vCPUs (Intel Xeon).", "Our DFT code, r²SCAN DFPT Γ-point phonons, permittivity and Born charges with their ground state (9 atoms, 4×4×4 k-mesh, further k-points of its own for the field's response): 54 s on 16 vCPUs (Intel Xeon).", "pydefect, finite-size charge corrections, 11 runs: 2 to 3 s each on 4 vCPUs, summing to 25 s.", "Its runs, timed or not, include those on the perfect crystal, and any on an element, but not those behind its hull of competing phases."]}}